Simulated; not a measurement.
{"property": "adsorption energy", "adsorbate": "triazole", "adsorbate_name": "1,2,4-triazole", "adsorbate_formula": "C2H3N3", "surface": "bare Ru(0001)", "series": ["Adsorption of aromatic rings on bare Ru(0001), changing the ring", "Adsorption of triazole on the close-packed faces of bare metals, changing the metal", "Adsorption of triazole on the metals, nitrides and oxides that meet in selective deposition, changing the surface", "Adsorption of triazole on Ru(0001), changing how the surface is ended"], "definition": "The energy of the slab with one adsorbate, less those of the relaxed clean slab and the free adsorbate, so that a negative one means binding. It has no zero-point, thermal or spin–orbit term.", "method": "Plane-wave PAW DFT, with a dipole correction and Gaussian smearing of 0.2 eV, extrapolated to none. r²SCAN+rVV10 relaxed the slabs at a cutoff of 570 eV with a shifted 2×2 mesh, and their energies are single points with a shifted 3×3 mesh. rev-vdW-DF2 and vdW-DF2 each relaxed the lowest structure and its references again, with no search of its own (so a looser form may be lower in it) and with the slab scaled to its own lattice, at 510 eV (570 for vdW-DF2). The free adsorbate is in a box, at Γ with 0.01 eV of smearing. The DFT code's cutoffs are the middle of a smooth edge, and its single points have its search for lower electronic states. The slab's runs have no spin.", "slab": "The slab was cut from the bulk crystal, with 4 atomic layers. The lowest 2 are held at the bulk's places. Its cell has 64 Ru, and one adsorbate on one side, which is 0.99 per nm².", "search": "The learned potential PET-MAD with D3 and another learned potential proposed poses from 240 starts and 48 further moves. DFT took a few steps in 10 trials, and went on to relax 4. The search was for the whole molecule, and didn't look for its reactions, whose products may lie much lower. Starts were put in contact, so a barrier may lie between the gas and a structure here.", "known_errors": "Against 16 measured energies of NH₃ and small organic molecules on Cu, Ag, Au and Pt, r²SCAN+rVV10 failed our check. It missed them by 0.22 eV on average (31% of their mean), always binding too strongly, and changes between like cases by 0.22 eV (42%). The other methods' errors in the energies were 11% in rev-vdW-DF2, 34% in vdW-DF2 and 55% in RPBE (4 cases). Against the RPA on its own structures, on Cu, Ru, Mo and TiN, r²SCAN+rVV10 bound molecules more strongly by 0.42 eV on average (44%, in 38 cases), and atoms and radicals by 0.45 eV (12%, in 17). rev-vdW-DF2 did so by 21% and 13%. In 70 random cases, two searches that were at least as thorough as this one differed by over 0.05 eV in five (by up to 1.2 eV, or about 50%), and in a sixth only one of them found a minimum with the molecule whole. So a lower structure is missed in a few per cent or more. In 25 cases, 1.3 to 2 times the area moved the energy by 0.02 eV on average (1%), and 0.19 at most. On ten metallic faces two more held layers moved CO's and O's energies by 0.06 eV on average (2%), and by 0.13 at most.", "adsorption_energy_eV": {"r²SCAN+rVV10": -1.61, "rev-vdW-DF2": -1.33, "vdW-DF2": -0.26}, "agreement": "The 3 functionals agree on the sign. They span 1.35 eV, or 84% of r²SCAN+rVV10's value.", "log10_of_the_desorption_rate_per_s": {"about": "Only an estimate, which takes the binding energy for the barrier. Its prefactor of 1e16 per second is assumed, and could be off by two or three powers of ten. Each 0.1 eV of error in the energy is about another, and r²SCAN+rVV10 mostly binds too strongly, so the true rate is probably higher, and may lie outside the range. A reaction may come first.", "150 °C": {"r²SCAN+rVV10": -3, "range_over_the_functionals": [-3, 13]}, "300 °C": {"r²SCAN+rVV10": 2, "range_over_the_functionals": [2, 14]}}, "in_r²SCAN+rVV10": {"geometry": {"about": "A bond here is a distance within 0.4 Å of the sum of two covalent radii, or 0.3 Å with H.", "binding": "3 of its N are each bonded to 1 Ru of the surface; 2 of its C are each bonded to 1 Ru of the surface.", "bonds_to_the_surface": {"adsorbate N (which had bonds to 1 C, 1 H and 1 N) to surface Ru": {"ang": [2.12], "bond_index_ICOBI": [0.35]}, "adsorbate N (which had bonds to 2 C) to surface Ru": {"ang": [2.14], "bond_index_ICOBI": [0.36]}, "adsorbate N (which had bonds to 1 C and 1 N) to surface Ru": {"ang": [2.17], "bond_index_ICOBI": [0.38]}, "adsorbate C (which had bonds to 1 H and 2 N) to surface Ru": {"ang": [2.27, 2.52], "bond_index_ICOBI": [0.31, 0.15]}}, "height_of_its_lowest_C_over_the_outermost_Ru_ang": 1.97, "its_most_changed_bonds_free_and_adsorbed_ang": {"C–N": [[1.345, 1.449], [1.318, 1.384], [1.322, 1.363], [1.359, 1.374]], "N–N": [[1.35, 1.454]], "N–H": [[1.006, 1.017]]}, "largest_move_in_the_slab_but_for_H_ang": {"Ru": 0.1}, "shortest_distance_to_its_periodic_images_ang": 6.72}, "parts_of_the_energy_eV": {"straining_the_slab": 0.19, "straining_the_adsorbate": 1.33, "joining_the_two_in_those_shapes": -3.13}, "rVV10's_term_within_the_whole_eV": -0.57, "bader_charges_e": {"net_on_the_adsorbate's_atoms": -0.53, "at_its_closest_bonds_before_and_after": {"adsorbate N (which had bonds to 1 C, 1 H and 1 N)": [-0.85, -0.77], "adsorbate N (which had bonds to 2 C)": [-1.18, -1.07], "adsorbate N (which had bonds to 1 C and 1 N)": [-0.7, -0.72], "adsorbate C (which had bonds to 1 H and 2 N)": [1.08, 0.57]}}, "dipole_of_the_free_adsorbate_debye": 2.85, "work_function_clean_and_covered_eV": [5.15, 4.3], "d_band_centre_of_the_clean_site_from_the_fermi_level_eV": {"Ru": -1.59}, "other_relaxed_structures": [{"binding": "1 of its N is bonded to 1 Ru of the surface.", "closest_bonds": ["adsorbate N (which had bonds to 1 C and 1 N) to surface Ru, 2.12 Å"], "energy_from_the_same_zero_eV": -1.49}], "structure": {"about": "In Å, from the slab's nearest atom, with z along the outward normal.", "cell_ang": [[10.788, 0.0, 0.0], [-5.394, 9.343, 0.0], [0.0, 0.0, 27.0]], "adsorbate": ["C -2.44 1.46 2.16", "N -2.82 0.14 2.19", "C -1.64 -0.55 1.97", "N -0.53 0.37 2.02", "N -1.10 1.70 2.13", "H -3.13 2.24 2.45", "H -1.50 -1.53 2.42", "H 0.17 0.22 2.74"], "nearest_atoms_of_the_slab": ["Ru 0.00 0.00 0.00", "Ru -2.78 -0.08 0.07", "Ru -1.34 2.32 0.06", "Ru -1.39 -2.40 0.00", "Ru -4.11 2.34 -0.01", "Ru 1.35 2.34 -0.03", "Ru -5.46 -0.03 -0.02", "Ru -2.74 4.67 -0.02", "Ru -4.12 -2.40 -0.02", "Ru 2.67 -0.03 -0.02", "Ru -0.04 4.66 -0.01", "Ru 1.33 -2.38 -0.01"]}}, "as_the_other_functionals_relaxed_it": {"rev-vdW-DF2": {"lattice_longer_by_percent": 0.5, "bond_from_its_N_to_Ru_ang": 2.13}, "vdW-DF2": {"lattice_longer_by_percent": 3.6, "binding": "3 of its N are each bonded to 1 Ru of the surface; 1 of its C is bonded to 1 Ru of the surface.", "bond_from_its_N_to_Ru_ang": 2.23}}, "orbital_levels_from_the_vacuum_eV": {"about": "An empty level within 1.2 eV of the vacuum is left out.", "r²SCAN+rVV10": {"free_adsorbate": {"highest_filled": -6.96}}}, "runs_below": "They are those on the slab with its adsorbate, and any that ran out of memory. The references' had like inputs, and are left out with their warnings. The first steps were stopped after six on purpose, which the DFT code can call a failure.", "run_times": ["relaxations with a learned potential, and not DFT (72 atoms): 30 s on one shared H100.", "search for poses with the learned potential PET-MAD-S 1.6.0 and D3 (72 atoms): 1,025 s on 16 vCPUs (AMD EPYC).", "r²SCAN+rVV10 first steps from several poses in the DFT code, 3 runs (72 atoms): 439 to 1,052 s each on 8 vCPUs (AMD EPYC).", "r²SCAN+rVV10 relaxation, 3 runs (72 atoms): 104 to 380 s each on 8 vCPUs (AMD EPYC).", "r²SCAN+rVV10 single point, 2 runs (72 atoms): 456 to 808 s each on 8 vCPUs (AMD EPYC).", "rev-vdW-DF2 relaxation (72 atoms): 200 s on 8 vCPUs (AMD EPYC).", "rev-vdW-DF2 single point (72 atoms): 109 s on 8 vCPUs (AMD EPYC).", "vdW-DF2 relaxation (72 atoms): 249 s on 8 vCPUs (AMD EPYC).", "vdW-DF2 single point (72 atoms): 107 s on 8 vCPUs (AMD EPYC)."]}